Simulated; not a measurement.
{"formula": "B2O3", "space_group": "Cmc2_1", "property": "point defect", "of": {"defect": "F on O's site", "site": ["O", "4a", 0, 0.2453, 0.9325]}, "method": {"name": "HSE06 supercell at one k-point, with the atoms held where r²SCAN left them after a search in PBEsol, and corrected for its size", "program": "VASP 6.6.1, with our DFT code for the band gap and the permittivities, and pydefect 0.10.1 for the correction"}, "notes": ["The study in r²SCAN has these doubts. A charge more negative than −1 would be unusual for this defect, and isn't counted. Its last electrons may be trapped on the host's atoms beside it. Whether a charge more negative than −1 is stable isn't known, since that turns on an energy that this method can't give. The hybrid ran only on its structures, so a level beside a charge of −3 isn't settled here either.", "Only the nearest neighbours are listed, so longer bonds may be left out.", "The remaining notes are on the crystal's structure and ground state.", "The measured crystal that matches it was made under high pressure, and may be only metastable at normal pressure.", "A real form can lie above another if it is made at high pressure or temperature. DFT can also misrank two forms, as r²SCAN puts rutile above anatase, and hcp Co above bcc.", "The gap in r²SCAN is typically 20 to 30% too narrow, by our tests."], "caution": "Some of these results are doubtful; see the notes after them.", "values": {"host_band_gap_eV": 10.64, "stable_charges": [1, -1], "further_charges_may_be_stable": true, "transition_levels": [{"charges": "+1/-1", "above_valence_band_eV": 5.92, "below_conduction_band_eV": 4.72}]}, "structure": {"cell": {"a": 7.809, "b": 4.617, "c": 4.132}, "sites": [["B", "8b", 0.1651, 0.1591, 0], ["O", "4a", 0, 0.2453, 0.9325], ["O", "8b", 0.2091, 0.1304, 0.3505]], "relaxed_in": "r²SCAN", "starting_structure": "a measured one from the Crystallography Open Database"}, "ground_state": {"method": "r²SCAN", "program": "our DFT code", "energy_above_hull_meV_per_atom": 11, "magnetic_order": "none"}, "notes_on_the_results": {"notes": ["Charges from +1 to −3 were calculated, in a supercell of 120 atoms whose images lie 10.0 Å apart. There, at one mean-value k-point, away from Γ, VASP relaxed 19 defect structures with PBEsol, and then, with r²SCAN, the best at each charge that the defect held. A relaxation stops, often at its first step in the second functional, once it is predicted to gain under 4 meV more in the first or 8 meV in the second, and that gain is counted. One that runs out of steps may have up to 50 meV left. The size correction (after Kumagai and Oba) uses a static permittivity of 6.1 to 6.3 by axis. Of two sites it is on the one that is lowest at a charge of +1, by 1.00 eV in PBEsol. Its other charges were started only there, and on another site its levels may differ.", "VASP then ran HSE06 on five of the defect's structures and on the perfect cell, with the atoms held. Those are the states that were stable in r²SCAN or might become so, and the hybrid hasn't tested any other charge. The valence-band top is the perfect cell's highest level, moved by r²SCAN's step from its k-point to the true top, and the gap of 10.6 eV is HSE06's by our DFT code.", "As the Fermi level rises through the gap, the defect's charge seems to go from +1 to −1, then −3. (+1/−1) lies 5.92 eV above the valence-band top and 4.72 eV below the conduction-band bottom. It takes more than one electron at once (negative U), and there the charge 0 lies 0.99 eV higher. (−1/−3) isn't settled, and came out 7.55 eV above the valence-band top and 3.08 eV below the conduction-band bottom. It takes more than one electron at once (negative U), and there the charge −2 lies 0.84 eV higher.", "Counting from the valence-band top, the study from r²SCAN's energies, in the same gap, has (+1/−1) at 5.89 eV; (−1/−3) at 7.53 eV. Not all of that study's levels are settled.", "At a charge of +1, it has 2 B at 1.55 to 1.58 Å, where O had 2 B at 1.38 Å. At a charge of −1, it has 1 B at 1.35 Å, where O had 2 B at 1.38 Å (of which 1 B is now 2.55 Å away), and lies 0.4 Å off the site, and 2 B atoms have moved 0.8 to 1.0 Å off their sites. At a charge of −3, it has 1 B at 1.33 Å, where O had 2 B at 1.38 Å (of which 1 B is now 2.25 Å away), and lies 1.3 Å off the site, and one B atom has moved 1.1 Å off its site.", "HSE06 often makes so wide a gap too narrow, by a few tenths of an eV or, in the widest, by over 2 eV, so levels may lie further from one edge or both than is given, and one just inside the true gap may be missed.", "The remaining notes are on the crystal's structure and ground state.", "The crystal lies 11 meV per atom above another structure of this formula, a measured one (COD 1510796) in space group P3_121."], "on_the_method": {"known_error": "Twenty donors' levels were 0.13 eV from measured ones on average, but the eight deeper than 0.1 eV were 0.3 off and the worst 1.2."}}, "run_times": {"this_property": ["Our DFT code, r²SCAN single point (10 atoms, 120 k-points): 6 s on 4 vCPUs (AMD EPYC).", "Our DFT code, HSE06 single point with band energies (10 atoms, 64 k-points, bands at 4 k-points): 16 s on 16 vCPUs (AMD EPYC).", "Our DFT code, r²SCAN single point with band energies (10 atoms, 7×7×7 k-mesh, bands at 4 k-points): 8 s on 4 vCPUs (AMD EPYC).", "Our DFT code, r²SCAN DFPT Γ-point phonons, permittivity and Born charges with their ground state (10 atoms, 120 k-points, further k-points of its own for the field's response): 11 s on 16 vCPUs (AMD EPYC).", "pydefect, finite-size charge corrections, 24 runs: 2 to 4 s each on 4 vCPUs, summing to 64 s.", "Its runs, timed or not, include those on the perfect crystal, and the semilocal search for the defect's structures."]}}